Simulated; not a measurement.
{"formula": "PbVO3Cl", "space_group": "Pnma", "property": "relaxed structure and ground state", "method": {"name": "MS2", "program": "VASP 6.6.1", "in_general": "The crystal is relaxed with density functional theory in VASP, a plane-wave PAW code, using MS2, a meta-GGA functional, with spin. DFT starts from a learned potential's guess (PET-MAD or PET-OMat) where that lies near the starting structure, and from the starting structure too where the guess goes far. A few collinear magnetic orders are tried wherever a moment survives, and the relaxation keeps the starting symmetry unless such an order lowers it. All this is at 0 K, for perfectly ordered crystals, without zero-point energy, spin–orbit coupling, a Hubbard U or long-range dispersion forces. VASP gives the energies, forces and stresses, and our own optimiser moves the atoms and the cell, with the stress corrected for the finite cutoff. In our tests, runs on one structure settled in states up to 0.17 eV per atom apart, and volumes were up to 8% too small.", "caveats": ["Spin–orbit coupling, which is left out, may narrow this gap. In our tests on 186 insulators with lead, pooled over methods from PBE and r²SCAN to hybrids and G₀W₀, it took 0.3 eV off the gap in the median, and up to 1.4."]}, "structure": {"cell": {"a": 10.166, "b": 5.262, "c": 7.137}, "sites": [["Pb", "4c", 0.1681, 0.25, 0.1067], ["V", "4c", 0.0278, 0.25, 0.5683], ["O", "4c", 0.1374, 0.25, 0.7316], ["O", "8d", 0.0881, 0.0069, 0.3875], ["Cl", "4c", 0.3947, 0.25, 0.4471]], "relaxed_in": "MS2", "starting_structure": "a measured one from the Crystallography Open Database", "before_relaxation": {"space_group": "Pnma", "cell": {"a": 10.022, "b": 5.287, "c": 7.171}, "sites": [["Pb", "4c", 0.1701, 0.25, 0.1154], ["V", "4c", 0.0274, 0.25, 0.5681], ["O", "4c", 0.1401, 0.25, 0.7284], ["O", "8d", 0.0892, 0.0084, 0.3867], ["Cl", "4c", 0.3951, 0.25, 0.447]]}}, "values": {"volume_Å3_per_atom": 15.91, "density_g_per_cm3": 5.94, "formation_energy_eV_per_atom": -1.92, "band_gap_eV": 2.33, "least_direct_gap_eV": 2.46, "magnetic_order": "none"}, "measured": ["Measured at 153 K: a = 10.022 Å, b = 5.287 Å and c = 7.171 Å (Sahin and Emirdag-Eanes, Zeitschrift für Kristallographie - New Crystal Structures 222, 159, 2007; COD 8102966). The relaxed volume is 0.5% larger. In the measured cell, the relaxed fractional coordinates put every atom within 0.07 Å of its measured place."], "notes_on_the_results": {"notes": ["Relaxed PbVO₃Cl: space group Pnma, 24 atoms in the primitive cell, 15.91 Å³ per atom, 5.94 g/cm³", "Neighbours: Pb has 3 O (2 at 2.51 and 1 at 2.70 Å) and 4 Cl (1 at 2.81, 2 at 2.94 and 1 at 3.35 Å) [4 more O at 3.23 to 3.41 Å]. V has 5 O (1 at 1.61, 2 at 1.82 and 2 at 1.92 Å) [VO₅ square pyramid]. O1 has 1 V at 1.61 Å and 1 Pb at 2.70 Å (V–O–Pb 143°). O2 has 2 V at 1.82 and 1.92 Å (100° apart) and 1 Pb at 2.51 Å. Cl has 4 Pb (1 at 2.81, 2 at 2.94 and 1 at 3.35 Å). The shortest V–V distance is 2.86 Å and Pb–V 3.59 Å.", "The strongest bonds, judged by their lengths, form layers, and the shortest contact between those is Pb–O at 3.23 Å.", "DFT ends in this structure both from the starting structure and from a learned potential's guess.", "Formation energy: −1.920 eV per atom, from fcc Pb (space group Fm-3m), bcc V (space group Im-3m), O₂ molecules and Cl₂ molecules.", "Magnetism: no moments survive from a start with parallel spins.", "Band gap (MS2): 2.33 eV, indirect, from the zone-boundary point k = (0, 0.5, 0.5) to the zone-boundary point k = (0.5, 0, 0.5). The least direct gap is 2.46 eV, at Γ. Spin–orbit coupling, which is left out, may narrow this gap. In our tests on 186 insulators with lead, pooled over methods from PBE and r²SCAN to hybrids and G₀W₀, it took 0.3 eV off the gap in the median, and up to 1.4. Here k is in the reciprocal axes of the conventional cell."]}, "run_times": {"this_calculation": ["The learned potential PET-OMat, first guess at the structure, which DFT may not use (24 atoms): 11 s on 4 vCPUs (AMD EPYC).", "VASP, MS2 single point, 2 runs (24 atoms, spin-polarised, light settings): 15 min (12 k-points) and 18 min (18 k-points) on 4 vCPUs (AMD EPYC).", "The learned potential PET-OMat, finite-difference Hessian to precondition DFT's relaxation, 3 runs (24 atoms): 10 to 11 s each on 4 vCPUs, summing to 32 s.", "VASP, MS2 relaxation, 3 runs (24 atoms): from 15 min (12 k-points, 5 steps) to 24 min (48 k-points, 3 steps) on 16 vCPUs, summing to 55 min.", "VASP, MS2 single point with band energies (24 atoms, 36 k-points, bands at 138 k-points): 54 min on 16 vCPUs (AMD EPYC).", "Together these used 31 vCPU-hours."]}}